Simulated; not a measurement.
{"formula": "Ho3NSe3", "space_group": "C2/c", "property": "effective masses", "method": {"name": "r²SCAN without spin–orbit coupling or phonons, as the bare bands' conductivity masses, averaged over each edge's carriers at 300 K", "program": "Our DFT code and BoltzTraP2 26.3.1", "known_error": "We have no test with 4f electrons in the core, and in our tests against HSE06 with spin–orbit coupling, r²SCAN's mean masses were 8% off for the electrons of 12 semiconductors and 13% off for the holes of nine, which were mostly too light."}, "notes": ["A carrier's mass is the harmonic mean over directions.", "The distance to the next band is the least at one k-point, among the states within 0.1 eV of the edge.", "Real 4f levels, which are left out, can lie within the gap, and then take the place of a band edge.", "The remaining notes are on the crystal's structure and ground state.", "Ho is calculated as trivalent, with its 4f electrons held in the core, so their moment and levels are left out. Its PAW file is pslibrary's, regenerated with an added f projector that was set by agreement with VASP.", "The gap in r²SCAN is typically 20 to 30% too narrow, by our tests."], "caution": "The crystal's structure or ground state is in some doubt; see the notes after the results.", "values": {"electron_mass_mₑ": 0.54, "electron_masses_by_direction_mₑ": {"at 4° from the normal to the ab plane": 0.37, "along b": 0.58, "at 4° from a": 0.85}, "electron_density_of_states_mass_mₑ": 0.55, "effective_density_of_conduction_states_at_300_K_per_cm3": 1e+19, "conduction_bottom_at": "Γ", "distance_to_the_next_conduction_band_eV": 0.22, "hole_mass_mₑ": 0.63, "hole_masses_by_direction_mₑ": {"at 3° from [10−1]": 0.33, "at 8° from [101]": 1.1, "along b": 1.2}, "hole_density_of_states_mass_mₑ": 0.68, "effective_density_of_valence_states_at_300_K_per_cm3": 1.4e+19, "valence_top_at": "Γ", "distance_to_the_next_valence_band_eV": 0.14}, "structure": {"cell": {"a": 11.512, "b": 10.091, "c": 12.498, "beta": 112.93}, "sites": [["Ho", "8f", 0.0747, 0.1378, 0.1229], ["Ho", "8f", 0.1809, 0.159, 0.8828], ["Ho", "8f", 0.1807, 0.428, 0.3871], ["N", "8f", 0.2426, 0.1328, 0.0761], ["Se", "8f", 0.0722, 0.1451, 0.627], ["Se", "8f", 0.0802, 0.414, 0.1409], ["Se", "8f", 0.1739, 0.1327, 0.3721]], "relaxed_in": "r²SCAN", "starting_structure": "a calculated one from the Materials Project"}, "ground_state": {"method": "r²SCAN", "program": "our DFT code", "energy_above_hull_meV_per_atom": 0, "magnetic_order_without_4f_moments": "none"}, "notes_on_the_results": {"notes": ["The remaining notes are on the crystal's structure and ground state.", "Learned potentials relaxed some other structures of this formula and put them higher, and DFT didn't calculate them, so one may still be lower."]}, "run_times": {"this_property": ["Our DFT code, r²SCAN single point with band energies, 6 runs (28 atoms, 18 k-points): from 24 s (bands at 32 k-points) to 99 s (bands at 320 k-points) on 16 vCPUs (AMD EPYC), summing to 6.4 min.", "BoltzTraP2, band interpolation and Boltzmann transport (28 atoms, 6 bands, 530 irreducible k-points): 13 s on 4 vCPUs (AMD EPYC).", "Together these used 1.7 vCPU-hours."]}}